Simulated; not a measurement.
{"formula": "K3UO4", "space_group": "P2/c", "property": "effective masses", "method": {"name": "r²SCAN+U without spin–orbit coupling or phonons, as the bare bands' conductivity masses, averaged over each edge's carriers at 300 K", "program": "The DFT code and BoltzTraP2 26.3.1"}, "notes": ["A carrier's mass is the harmonic mean over directions.", "The distance to the next band is the least at one k-point, among the states within 0.1 eV of the edge.", "The moments are held in their order, which a real crystal may have lost at 300 K. Another order, even of nearly the same energy, can halve or double a heavy mass.", "Values are capped at 50 mₑ. A heavier mass is only rough, and the interpolation's noise can make it far too light.", "These masses can depend strongly on the U, and with the same U two codes differed by a quarter in one of our tests. Real carriers in such a crystal may hop as small polarons, which are left out.", "In reality an actinide's 5f bands are much changed by spin–orbit coupling and by correlation, which are left out, so the figures for any edge that is made of them are only a rough guide.", "Coordinates of k are in the reciprocal axes of the conventional cell.", "The remaining notes are on the crystal's structure and ground state.", "The ground state's moments on uranium are the spins alone, without the orbital moments that spin–orbit coupling brings. The real moments on uranium, and their order, may be quite different, or they may vanish.", "In our tests on UO₂, CeO₂ and CeF₃, the gap in r²SCAN+U was about 1 to 3 eV too narrow (against the measured gaps in Chen and Kaltsoyannis, J. Phys. Chem. C 126, 11426, 2022; Lukens et al., Chemical Science, 2023; and Itoh et al., Journal of Luminescence, 2009).", "With spin–orbit coupling a gap in r²SCAN+U is usually too narrow, so it needn't be nearer the real one than the gap without.", "r²SCAN+U can choose the wrong magnetic order, or give one to a crystal that really has none."], "caution": "Some of these results are doubtful; see the notes after them.", "structure": {"cell": {"a": 6.566, "b": 7.454, "c": 6.217, "beta": 109.37}, "sites": [["K", "2e", 0, 0.1215, 0.25], ["K", "2e", 0, 0.6229, 0.25], ["K", "2f", 0.5, 0.3855, 0.25], ["U", "2f", 0.5, 0.8807, 0.25], ["O", "4g", 0.2913, 0.3128, 0.5605], ["O", "4g", 0.3185, 0.0898, 0.0052]], "relaxed_in": "r²SCAN+U (U = 1 eV on uranium)", "starting_structure": "a guess, made by putting other elements into another crystal's structure, and relaxing or resizing it with learned potentials"}, "values": {"electron_mass_mₑ": 15, "electron_masses_by_direction_mₑ": {"at 2° from c": 5.4, "at 2° from the normal to the bc plane": "over 50", "along b": "over 50"}, "electron_density_of_states_mass_mₑ": 14, "effective_density_of_conduction_states_at_300_K_per_cm3": 1.3e+21, "conduction_bottom_at": "zone-boundary point k = (0.5, 0, 0)", "distance_to_the_next_conduction_band_of_its_spin_eV": 0.16, "hole_mass_mₑ": "over 50", "hole_masses_by_direction_mₑ": {"at 8° from the normal to the bc plane": "over 50", "along b": "over 50", "at 8° from c": "over 50"}, "hole_density_of_states_mass_mₑ": 35, "effective_density_of_valence_states_at_300_K_per_cm3": 5.3e+21, "valence_top_at": "zone-boundary point k = (0, 0.5, 0.5)", "distance_to_the_next_valence_band_of_its_spin_eV": 1.31}, "ground_state": {"method": "r²SCAN+U", "program": "dft", "energy_above_hull_meV_per_atom": 0, "magnetic_order": "antiferromagnetic"}, "notes_on_the_results": {"notes": ["Electrons, whose edge lies at the zone-boundary point k = (0.5, 0, 0): 5.40 mₑ at 2° from c, 120 at 2° from the normal to the bc plane and 350 along b, with a harmonic mean of 15.3. Their density-of-states mass, with all bands and valleys, is 13.8 mₑ. At the edge's own wavevector, the next band of its spin lies 0.35 eV higher. Among the states within 0.1 eV of the edge, that vertical distance falls to about 0.16 eV.", "Holes, whose edge lies at the zone-boundary point k = (0, 0.5, 0.5): 1700 mₑ at 8° from the normal to the bc plane, 1900 along b and 2800 at 8° from c, with a harmonic mean of 2000. Their density-of-states mass, with all bands and valleys, is 35.3 mₑ. At the edge's own wavevector, the next band of its spin lies 1.45 eV lower. Among the states within 0.1 eV of the edge, that vertical distance falls to about 1.31 eV.", "The remaining notes are on the crystal's structure and ground state.", "Learned potentials relaxed some other structures of this formula and put them higher, and DFT didn't calculate them, so one may still be lower."], "on_the_method": {"known_error": "We have no test on magnets or on bands as narrow as its electrons' and holes', whose masses depend strongly on the functional and the U, and whose real carriers often hop as small polarons."}}, "run_times": {"this_property": ["r²SCAN+U single point with band energies, 4 runs (16 atoms, 144 k-points, spin-polarised): from 44 s (bands at 63 k-points) to 3.1 min (bands at 320 k-points) on 16 vCPUs, summing to 7.7 min.", "BoltzTraP2, band interpolation and Boltzmann transport (16 atoms, 12 bands, 144 irreducible k-points): 5 s on 4 vCPUs (Intel Xeon).", "Together these used 2.0 vCPU-hours."]}}